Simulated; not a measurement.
{"formula": "ZrTa5Mo6", "space_group": "Immm", "property": "Bader charges", "method": {"name": "r²SCAN, with Bader's analysis of the density", "program": "our DFT code", "known_error": "In our tests on over 100 crystals, our DFT code's and VASP's mean charges of an element differed by 0.01 e in the median, and by about 0.3 e at most, in perchlorates, where our DFT code's match a calculation with all the electrons."}, "notes": ["Sites are numbered by element in the order of the structure's list, and are given only where an element's atoms differ by 0.05 e or more.", "A Bader charge is not an oxidation state: in a salt it's usually smaller, and in an alloy it also counts how the atoms share the space.", "Our own script averages the atoms' charges, and gives any maximum of the density on a bond between two like atoms of a non-metal or metalloid to those atoms.", "Electrons between the atoms, as in an electride, count as an atom's unless the density has a maximum there.", "The values leave out spin–orbit coupling."], "values": {"mean_charges_e": {"Zr": 1.15, "Ta": 0.52, "Mo": -0.62}, "charges_of_unlike_sites_e": {"Ta1": 0.5, "Ta2": 0.57, "Ta3": 0.48, "Mo1": -0.66, "Mo2": -0.6}, "mean_basin_volumes_Å3": {"Zr": 13.6, "Ta": 15.9, "Mo": 18.3}}, "structure": {"cell": {"a": 4.57, "b": 6.469, "c": 13.719}, "sites": [["Zr", "2a", 0, 0, 0], ["Ta", "2d", 0.5, 0, 0.5], ["Ta", "4i", 0, 0, 0.3333], ["Ta", "4j", 0.5, 0, 0.168], ["Mo", "4h", 0, 0.2451, 0.5], ["Mo", "8l", 0, 0.2524, 0.1686]], "relaxed_in": "r²SCAN", "starting_structure": "a calculated one from the Alexandria database"}, "ground_state": {"method": "r²SCAN", "program": "our DFT code", "energy_above_hull_meV_per_atom": 46, "magnetic_order": "none"}, "run_times": {"this_property": ["Our DFT code, r²SCAN single point with Bader charges (12 atoms, 480 k-points): 23 s on 16 vCPUs (AMD EPYC)."]}}